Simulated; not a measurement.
{"formula": "C6H5AgN2O2S", "space_group": "P2_1/c", "property": "orbital make-up of the electronic states", "method": {"name": "r²SCAN+rVV10, with Löwdin's projections of the states", "program": "our DFT code", "known_error": "In our tests on 61 crystals, our DFT code and VASP agreed within 0.05 eV on a centre and 1 point on a share nine times in ten, but another choice of orbitals often changes a share by 10 to 60% of itself, and typically moves a centre by 0.1 eV, or by 0.3 for an early metal's d and 0.7 for a metal's p."}, "notes": ["Our DFT code projects the states on free atoms' orbitals, made orthogonal by Löwdin's method, and our own script averages over energy, so counts and shares are approximate.", "A shell's centre is the mean energy of the middle 80% of its filled states, over all its element's atoms, and its marks are the means around their 10% and 90% points. Its count includes its share of the bonds, so a formally empty shell has one too.", "What a shell has below the lowest energy that is counted, as in the 2s bands of N, O and F, is left out, so its count can be short.", "Energies are from the valence-band top, and states are counted down to −12 eV. A shell may have gaps between its marks, so its centre is a mean and needn't be a level. Weight in a distant band can pull a mark far out, and the centre too.", "The shares of the highest filled and the lowest empty state are means over any states that are degenerate with them. Those within 0.3 eV can differ, since a flatter band nearby can outweigh that state.", "The rest of the states lies in shells that aren't named, such as most elements' outer s, or in no orbital, as between the atoms. Most metals' empty p shells aren't projected on, so their neighbours' counts and shares take in part of that weight.", "The remaining notes are on the crystal's structure and ground state.", "r²SCAN+rVV10 puts Cu's and Ag's filled d levels too high, so such a compound's gap is typically 0.6 to 1.1 eV too narrow, and can close."], "structure": {"cell": {"a": 9.902, "b": 10.661, "c": 6.661, "beta": 100.28}, "sites": [["Ag", "4e", 0.0751, 0.0283, 0.3332], ["C", "4e", 0.1629, 0.7484, 0.9163], ["C", "4e", 0.2274, 0.2447, 0.8553], ["C", "4e", 0.2382, 0.6433, 0.3917], ["C", "4e", 0.2788, 0.1108, 0.844], ["C", "4e", 0.3474, 0.6298, 0.8674], ["C", "4e", 0.4207, 0.7386, 0.8482], ["O", "4e", 0.1075, 0.2393, 0.3936], ["O", "4e", 0.3075, 0.1704, 0.3243], ["N", "4e", 0.2179, 0.6358, 0.9017], ["N", "4e", 0.3666, 0.6472, 0.3593], ["H", "4e", 0.0585, 0.7468, 0.4442], ["H", "4e", 0.2992, 0.0916, 0.6909], ["H", "4e", 0.3734, 0.0969, 0.9541], ["H", "4e", 0.3893, 0.5369, 0.8529], ["H", "4e", 0.4751, 0.2359, 0.6807], ["S", "4e", 0.1529, 0.001, 0.9033]], "relaxed_in": "r²SCAN+rVV10", "starting_structure": "a measured one from the Crystallography Open Database"}, "values": {"filled_shells": {"Ag 4d": {"electrons_per_atom": 9.9, "centre_eV": -2.23, "lower_mark_eV": -3.9, "upper_mark_eV": -0.7}, "C 2p": {"electrons_per_atom": 2.4, "centre_eV": -5.62, "lower_mark_eV": -8.9, "upper_mark_eV": -1.7}, "O 2p": {"electrons_per_atom": 4.7, "centre_eV": -3.15, "lower_mark_eV": -7.0, "upper_mark_eV": -0.6}, "N 2p": {"electrons_per_atom": 3.3, "centre_eV": -4.42, "lower_mark_eV": -8.8, "upper_mark_eV": -1.2}, "H 1s": {"electrons_per_atom": 0.6, "centre_eV": -6.07, "lower_mark_eV": -8.5, "upper_mark_eV": -3.1}, "S 3p": {"electrons_per_atom": 3.8, "centre_eV": -3.7, "lower_mark_eV": -7.1, "upper_mark_eV": -0.3}}, "shares_within_0.3_eV_of_the_valence_band_top_percent": {"Ag 4d": 27, "O 2p": 24, "S 3p": 23, "C 2p": 12, "N 2p": 8, "H 1s": 2, "the rest": 4}, "shares_within_0.3_eV_of_the_conduction_band_bottom_percent": {"N 2p": 49, "C 2p": 41, "S 3p": 2, "Ag 4d": 1, "the rest": 5}, "shares_of_the_highest_filled_state_percent": {"S 3p": 34, "Ag 4d": 25, "C 2p": 15, "O 2p": 13, "N 2p": 7, "H 1s": 2, "the rest": 3}, "shares_of_the_lowest_empty_state_percent": {"N 2p": 55, "C 2p": 41, "the rest": 4}}, "ground_state": {"method": "r²SCAN+rVV10", "program": "our DFT code", "energy_above_hull_meV_per_atom": 277, "magnetic_order": "none"}, "notes_on_the_results": {"notes": ["The remaining notes are on the crystal's structure and ground state.", "Its volume ends 6% smaller than in the measured structure from which it began. The calculation leaves out thermal and zero-point expansion."]}, "run_times": {"this_property": ["Our DFT code, r²SCAN+rVV10 single point with density of states (68 atoms, 36 k-points, 324-point k-mesh for the density of states): 2.8 min on 16 vCPUs (AMD EPYC)."]}}